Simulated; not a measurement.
{"formula": "PuH2I3", "space_group": "P-1", "property": "orbital make-up of the electronic states", "method": {"name": "r²SCAN+rVV10, with Löwdin's projections of the states", "program": "our DFT code", "known_error": "In our tests on 61 crystals, our DFT code and VASP agreed within 0.05 eV on a centre and 1 point on a share nine times in ten, but another choice of orbitals often changes a share by 10 to 60% of itself, and typically moves a centre by 0.1 eV, or by 0.3 for an early metal's d and 0.7 for a metal's p."}, "notes": ["Our DFT code projects the states on free atoms' orbitals, made orthogonal by Löwdin's method, and our own script averages over energy, so counts and shares are approximate.", "A shell's centre is the mean energy of the middle 80% of its filled states, over all its element's atoms, and its marks are the means around their 10% and 90% points. Its count includes its share of the bonds, so a formally empty shell has one too.", "Energies are from the valence-band top, and states are counted down to −12 eV, or −17 for Pu 6d and I 5p. A shell may have gaps between its marks, so its centre is a mean and needn't be a level. Weight in a distant band can pull a mark far out, and the centre too.", "In reality the 5f states of Pu are much changed by spin–orbit coupling and by correlation, which are left out, so their figures are only a rough guide.", "The shares of the highest filled and the lowest empty state are means over any states that are degenerate with them. Those within 0.3 eV can differ, since a flatter band nearby can outweigh that state.", "The rest of the states lies in shells that aren't named, such as most elements' outer s, or in no orbital, as between the atoms. Most metals' empty p shells aren't projected on, so their neighbours' counts and shares take in part of that weight.", "The d shell of Pu is wide enough to take in part of the neighbours' states, so its weight in the filled states can be too high.", "These states are calculated without spin–orbit coupling, which would split I 5p.", "The remaining notes are on the crystal's structure and ground state.", "A partly filled 5f shell has several states in r²SCAN, and a calculation can end in one that is up to 0.1 eV per atom above the lowest, with another gap and another ranking of the magnetic orders.", "r²SCAN puts the filled 5f levels of plutonium too high and the empty ones too low, so the real gap may be much wider than r²SCAN's, as it was by 1.5 to 2 eV in our tests of three dioxides.", "With spin–orbit coupling a gap in r²SCAN+rVV10 is usually too narrow, so it needn't be nearer the real one than the gap without.", "r²SCAN+rVV10 can choose the wrong magnetic order, or give one to a crystal that really has none."], "caution": "The crystal's structure or ground state is in some doubt; see the notes after the results.", "values": {"filled_shells": {"Pu 6d": {"electrons_per_atom": 2.0, "centre_eV": null, "lower_mark_eV": null, "upper_mark_eV": -1.7}, "Pu 5f": {"electrons_per_atom": 5.3, "centre_eV": -0.64, "lower_mark_eV": -1.8, "upper_mark_eV": -0.1}, "H 1s": {"electrons_per_atom": 1.0, "centre_eV": -5.12, "lower_mark_eV": -5.2, "upper_mark_eV": -4.7}, "I 5p": {"electrons_per_atom": 5.2, "centre_eV": -2.03, "lower_mark_eV": -3.1, "upper_mark_eV": -1.0}}, "shares_within_0.3_eV_of_the_valence_band_top_percent": {"Pu 5f": 91, "I 5p": 8, "the rest": 1}, "shares_within_0.3_eV_of_the_conduction_band_bottom_percent": {"Pu 5f": 91, "I 5p": 8, "Pu 6d": 1, "the rest": 1}, "shares_of_the_highest_filled_state_percent": {"Pu 5f": 72, "I 5p": 28, "the rest": 1}, "shares_of_the_lowest_empty_state_percent": {"Pu 5f": 98, "I 5p": 2}, "other_spins_edge_below_the_valence_band_top_eV": 0.77, "other_spins_edge_above_the_conduction_band_bottom_eV": 1.62, "top_and_bottom_have_opposite_spins": false}, "structure": {"cell": {"a": 7.957, "b": 8.042, "c": 9.241, "alpha": 98.44, "beta": 126.5, "gamma": 105.71}, "sites": [["Pu", "1a", 0, 0, 0], ["Pu", "1d", 0.5, 0, 0], ["H", "2i", -0.0674, 0.3781, 0.6251], ["H", "2i", 0.0312, 0.3891, 0.7254], ["I", "2i", -0.0352, 0.8405, 0.6513], ["I", "2i", 0.3255, 0.8085, 0.1858], ["I", "2i", 0.4503, 0.3353, 0.1573]], "relaxed_in": "r²SCAN+rVV10", "starting_structure": "a calculated one from the Alexandria database"}, "ground_state": {"method": "r²SCAN+rVV10", "program": "our DFT code", "energy_above_hull_meV_per_atom": 50, "magnetic_order": "ferromagnetic", "kind_of_order_is_decided_in_this_method": false}, "notes_on_the_results": {"notes": ["Part of Pu 6d lies far down, among the s bands, which pull its lower mark down to −12.2 eV, and can pull its centre too, which comes out at −3.98 eV, so neither is given as a value.", "The remaining notes are on the crystal's structure and ground state.", "The crystal's relaxation moved far from the starting structure.", "The ground state's moments on plutonium are the spins alone, without the orbital moments that spin–orbit coupling brings. The real moments on plutonium, and their order, may be quite different, or they may vanish.", "The magnetic order is undecided, since the lowest states are too close to rank with confidence."]}, "run_times": {"this_property": ["Our DFT code, r²SCAN+rVV10 single point with density of states (12 atoms, 80 k-points, 8×8×8 k-mesh for the density of states, spin-polarised): 15 min on 16 vCPUs (Intel Xeon)."]}}